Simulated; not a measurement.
{"material": "amorphous Ta₂O₅", "defect": "Se in place of Ta", "method": "These results are calculated by density functional theory, in the hybrid HSE06 unless a key names another functional. The film is modelled by 6 periodic cells, with no surface, which were chosen from 8 for a low energy and a wide gap. First the learned potential PET-MAD-S 1.6 quenched them from the melt at about 70 K/ps, with springs to keep hot anions from pairing. r²SCAN then aged each by keeping whichever of over 100 local disturbances lowered it, and r²SCAN+rVV10 relaxed it to zero stress. Plain r²SCAN then relaxed its atoms once more. Each site is a random Ta atom of a cell. The film only relaxes about the defect, and isn't melted or annealed with it, so an impurity that was there during growth may be bonded otherwise. Our plane-wave PAW DFT code relaxed each charge at fixed volume and spin, first in r²SCAN (500 eV) from distorted starts and from the neighbouring charges' structures, and then in HSE06 (450 eV) from the best of those, at Γ. Spin–orbit coupling and zero-point motion are left out. Charged cells have Kumagai and Oba's correction, and vertical levels that of Gake et al., both in our own code, with the film's dielectric constants from perturbation theory in r²SCAN, at Γ in one to three of its cells.", "known_error": "In our tests, mostly on vacancies, H and main-group guests in oxides and nitrides, a site's thermodynamic level in HSE06 moved by 0.05 eV in VASP at the same structures (root mean square), by 0.2 in a cell four times as large, and by 0.2 with 60% more starts, which moved a mean of six sites by 0.1. Most hardly moved, and a few by 1 eV or more. Those starts moved HSE06's vertical levels by 0.4 eV, and formation energies in both HSE06 and r²SCAN by 0.2, apart from two sites in Si₃N₄. Where we compared them, HSE06's gaps of such cells lay from about 1.5 eV under measured ones (SiO₂ and AlN) to about 1 over (Nb₂O₅), so whether a level near an edge is in a real film's gap isn't settled.", "check_against_measurements": "In HSE06, eleven vertical levels in amorphous oxides were 0.9 eV from measured absorption, photoemission and detrapping energies (root mean square), which misses our bar of 0.6, though an absorption also has the attraction that these leave out. The error in a change was 1.2 eV, against 2.1 for predicting none. HSE06's thermodynamic levels in two silicate glasses failed against redox potentials in melts: under 80% of pairs were in order, and changes were worse than predicting none. A melt compensates each charge and these cells don't, and the errors follow the defect's charge, by about 1 eV for each unit.", "definitions": "A level is the Fermi level at which two relaxed charges are equal in energy, whatever barrier lies between them. A vertical level keeps the atoms of its first charge, and has no attraction between electron and hole. Each method's edges are its own highest filled and lowest empty levels of the same cell with nothing added. They can be tail states, and they and the film's own traps can lie on the miscoordinated atoms that a fast quench leaves. U is the level at which a charge gains an electron less that at which it loses one. It is given only at sites where every carrier is on or beside the defect, and the spin on the Se changes in both steps with no bond between anions made or broken, so its mean needn't be the difference of the mean levels. A carrier counts as spread if under about half of it lies in a sphere of 15 atoms' volume. So small a cell can't hold a shallow, hydrogen-like state. A state with no unpaired electron is spin-restricted. Each method has its own state of each charge, which is the lowest that it found, except that one with a spread carrier has to be 0.7 eV lower to count, and one with a carrier trapped elsewhere 0.5 eV. Charges that weren't tried can be lower, as the film itself can trap further carriers. A bond is any contact within 0.45 Å of the covalent radii's sum that no third atom bridges at over 80°. Formation energies have the Fermi level at the method's own valence edge, and exchange atoms with trigonal Se and bcc Ta. They leave out what the glass itself gained, where undoing the defect shows a gain. If the Se held all the change, its formal valence would be the charge plus 5. An atom's spin or share is that in its Voronoi cell.", "charges_tried": ["+1", "0", "−1"], "site": "6 of 6", "place_angstrom": [3.45, 10.6, 8.03], "bonds_of_the_Ta_that_was_there_in_r2scan": "O at 1.81, O at 1.87, O at 1.92, O at 1.98, O at 2.05, O at 2.59 Å", "the_host_cells_atoms_by_number_of_bonds_in_r2scan": {"O": {"2": 54, "3": 21}, "Ta": {"4": 1, "5": 9, "6": 18, "7": 2}}, "structure_before_relaxing_made_from_the_r2scan_host": {"lattice_angstrom": [[11.771, -0.259, -0.158], [-0.258, 11.714, 0.072], [-0.147, 0.063, 10.835]], "positions_angstrom": {"O1": [6.88, 5.65, 2.78], "O2": [3.8, 0.93, 8.19], "O3": [10.75, 1.14, 3.87], "O4": [6.19, 8.53, 7.12], "O5": [8.62, 11.17, 3.33], "O6": [0.07, 5.25, 7.31], "O7": [11.25, 5.93, 4.68], "O8": [5.7, 2.17, 9.89], "O9": [7.59, 6.25, 7.73], "O10": [4.79, 5.9, 7.98], "O11": [0.36, 3.97, 9.86], "O12": [8.88, 4.71, 0.42], "O13": [8.34, 9.63, 6.53], "O14": [4.68, 4.22, 3.54], "O15": [10.03, 8.7, 3.91], "O16": [6.92, 3.32, 1.42], "O17": [3.72, 3.0, 0.75], "O18": [0.02, 7.33, 10.18], "O19": [7.99, 8.76, 2.0], "O20": [2.47, 4.02, 6.28], "O21": [2.38, 10.32, 9.46], "O22": [5.54, 10.63, 3.24], "O23": [1.29, 1.76, 7.26], "O24": [2.24, 11.01, 6.67], "O25": [1.93, 5.25, 3.95], "O26": [4.18, 1.75, 5.39], "O27": [5.2, 10.63, 8.81], "O28": [0.22, 9.36, 5.98], "O29": [8.71, 3.28, 3.51], "O30": [5.91, 9.42, 0.52], "O31": [2.63, 3.12, 8.89], "O32": [11.24, 0.87, 9.79], "O33": [4.19, 6.58, 5.5], "O34": [7.0, 7.18, 4.82], "O35": [10.67, 11.43, 1.7], "O36": [6.95, 1.12, 4.34], "O37": [3.32, 9.97, 1.47], "O38": [2.08, 2.46, 3.25], "O39": [4.24, 0.28, 0.14], "O40": [1.94, 1.11, 10.06], "O41": [7.75, 3.27, 7.35], "O42": [1.88, 0.48, 1.67], "O43": [-0.07, 3.37, 5.35], "O44": [5.27, 11.01, 6.23], "O45": [9.28, 1.61, 5.73], "O46": [8.77, 1.92, 9.84], "O47": [9.37, 9.86, 0.3], "O48": [9.12, 7.62, 10.1], "O49": [10.74, 8.2, 1.55], "O50": [4.25, 6.86, 3.08], "O51": [7.81, 0.35, 7.66], "O52": [9.7, 5.87, 2.59], "O53": [6.9, 6.97, 10.6], "O54": [10.74, 9.3, 8.57], "O55": [1.86, 6.74, 6.01], "O56": [1.03, 7.52, 3.08], "O57": [8.87, 1.57, 1.63], "O58": [0.51, 10.06, 0.28], "O59": [6.21, 4.84, 5.71], "O60": [0.43, 10.75, 3.52], "O61": [9.99, 5.4, 8.98], "O62": [2.64, 8.86, 4.65], "O63": [4.86, 3.24, 7.58], "O64": [4.79, 1.31, 2.74], "O65": [1.16, 0.84, 4.98], "O66": [9.68, 7.58, 6.49], "O67": [11.65, 2.16, 1.5], "O68": [6.76, 0.35, 0.83], "O69": [10.55, 11.29, 6.5], "O70": [6.91, 4.48, 9.39], "O71": [3.49, 8.67, 7.61], "O72": [2.02, 6.32, 8.67], "O73": [3.15, 11.3, 4.21], "O74": [10.78, 2.15, 7.67], "O75": [7.52, 9.66, 9.23], "Ta76": [7.51, 8.73, 10.9], "Ta77": [8.28, 4.61, 2.24], "Ta78": [7.33, 2.0, 0.21], "Ta79": [5.55, 5.86, 4.2], "Ta80": [9.51, 9.79, 2.37], "Ta81": [8.82, 1.89, 7.7], "Ta82": [6.67, 10.31, 7.66], "Ta83": [0.74, 2.27, 9.05], "Ta84": [7.74, 7.66, 6.42], "Ta85": [3.79, 2.84, 2.63], "Ta86": [1.61, 10.39, 4.97], "Ta87": [8.26, 5.8, 9.72], "Ta88": [5.14, 0.19, 4.53], "Ta89": [2.67, 7.04, 4.08], "Ta90": [10.46, 1.18, 0.57], "Ta91": [0.7, 1.01, 3.05], "Ta92": [11.39, 1.3, 5.82], "Ta93": [3.27, 2.45, 6.86], "Ta94": [0.82, 4.99, 5.5], "Ta95": [3.26, 6.86, 7.36], "Ta96": [0.15, 5.69, 9.08], "Ta97": [8.71, 1.35, 3.82], "Ta98": [10.39, 9.36, 6.75], "Ta99": [3.81, 2.0, 9.96], "Ta100": [5.1, 10.8, 1.44], "Ta101": [10.8, 8.6, 10.43], "Ta102": [10.94, 7.14, 3.25], "Ta103": [6.14, 4.61, 7.6], "Ta104": [2.13, 10.98, 0.42], "Se105": [3.45, 10.6, 8.03]}}, "gap_in_hse06_ev": 4.88, "gap_in_r2scan_ev": 3.79, "levels": [{"charges": "+1/0", "above_valence_edge_in_hse06_ev": 3.47, "below_conduction_edge_in_hse06_ev": 1.4, "above_valence_edge_in_r2scan_ev": 2.42}, {"charges": "0/−1", "above_valence_edge_in_hse06_ev": 1.57, "below_conduction_edge_in_hse06_ev": 3.31, "above_valence_edge_in_r2scan_ev": 0.78}, {"charges": "+1/−1", "above_valence_edge_in_hse06_ev": 2.52, "below_conduction_edge_in_hse06_ev": 2.36, "above_valence_edge_in_r2scan_ev": 1.6}], "vertical_levels": [{"from_charge": "0", "to_charge": "+1", "above_valence_edge_in_hse06_ev": 0.85, "below_conduction_edge_in_hse06_ev": 4.03}, {"from_charge": "0", "to_charge": "−1", "above_valence_edge_in_hse06_ev": 3.57, "below_conduction_edge_in_hse06_ev": 1.31}], "u_by_charge_in_hse06_ev": {"0": -1.91}, "states_in_hse06": [{"charge": "+1", "unpaired_electrons": 0, "lowest_of_the_charges_tried_at_fermi_levels": "below 2.52 eV", "formation_energy_in_r2scan_ev": 7.04, "correction_included_in_hse06_ev": -0.04, "bonds_of_the_added_Se": "O at 1.62, O at 1.62, O at 1.62, O at 1.63 Å", "unpaired_electrons_tried_in_either_method": [0], "starts": {"HSE06": 1, "r²SCAN": 11}, "largest_force_ev_per_angstrom": 0.035, "relaxed_positions_of_atoms_that_moved_over_0.15_angstrom": {"O2": [3.93, 1.17, 8.11], "O12": [8.86, 4.94, 0.42], "O16": [7.1, 3.29, 1.37], "O20": [2.59, 4.38, 6.66], "O21": [2.45, 9.77, 9.55], "O24": [2.49, 10.62, 7.05], "O26": [4.17, 1.93, 5.35], "O27": [4.76, 10.35, 8.52], "O28": [0.26, 9.49, 6.08], "O29": [8.91, 3.27, 3.41], "O30": [5.81, 9.41, 0.67], "O33": [4.13, 6.39, 5.44], "O35": [10.76, 11.3, 1.84], "O36": [7.01, 1.32, 4.23], "O40": [2.01, 0.92, 9.87], "O43": [0.08, 3.34, 5.39], "O44": [5.66, 11.26, 6.16], "O48": [9.02, 7.81, 10.0], "O53": [6.83, 7.11, 10.52], "O57": [8.92, 1.42, 1.63], "O60": [0.77, 10.64, 3.49], "O65": [1.16, 0.65, 5.1], "O66": [9.62, 7.71, 6.36], "O67": [11.64, 2.01, 1.51], "O71": [3.44, 8.22, 7.65], "O72": [1.95, 6.13, 8.81], "O73": [3.28, 11.31, 4.61], "O75": [7.18, 9.94, 9.35], "Ta86": [1.73, 10.33, 5.06], "Ta88": [5.25, 0.35, 4.55], "Ta90": [10.5, 0.98, 0.59], "Ta91": [0.75, 0.87, 3.1], "Ta95": [3.1, 6.2, 7.35], "Se105": [3.29, 9.75, 8.17]}}, {"charge": "0", "unpaired_electrons": 1, "carriers": "on or beside the defect", "formation_energy_in_r2scan_ev": 9.46, "bonds_of_the_added_Se": "O at 1.66, O at 1.77, O at 1.81, O at 1.81, O at 2.21 Å", "atoms_with_most_spin": [{"atom": "O24", "spin": 0.28, "from_the_added_atom_angstrom": 1.8, "bonds": "Se at 1.77, Ta at 1.99 Å"}, {"atom": "O27", "spin": 0.27, "from_the_added_atom_angstrom": 1.8, "bonds": "Se at 1.81, Ta at 1.94 Å"}, {"atom": "Se105", "spin": 0.25}], "other_minima": [{"uncorrected_energy_over_this_in_hse06_ev": 0.27, "unpaired_electrons": 1}], "unpaired_electrons_tried_in_either_method": [1], "starts": {"HSE06": 2, "r²SCAN": 14}, "largest_force_ev_per_angstrom": 0.021, "relaxed_positions_of_atoms_that_moved_over_0.15_angstrom": {"O21": [2.57, 10.37, 9.38], "O24": [2.0, 10.97, 6.97], "O27": [5.07, 10.61, 8.74], "O29": [8.84, 3.27, 3.43], "O36": [7.0, 1.23, 4.24], "O44": [5.62, 11.14, 6.12], "O58": [0.58, 10.03, 0.14], "O60": [0.56, 10.71, 3.59], "O73": [3.24, 11.26, 4.51], "O75": [7.39, 9.77, 9.28], "Se105": [3.41, 10.78, 8.02]}}, {"charge": "−1", "unpaired_electrons": 0, "carriers": "on or beside the defect", "lowest_of_the_charges_tried_at_fermi_levels": "above 2.52 eV", "formation_energy_in_r2scan_ev": 10.23, "correction_included_in_hse06_ev": 0.1, "bonds_of_the_added_Se": "O at 1.67, O at 1.68, O at 1.73 Å", "unpaired_electrons_tried_in_either_method": [0, 2], "starts": {"HSE06": 1, "r²SCAN": 22}, "largest_force_ev_per_angstrom": 0.034, "relaxed_positions_of_atoms_that_moved_over_0.15_angstrom": {"O2": [3.86, 1.12, 8.09], "O5": [8.52, 11.3, 3.3], "O11": [0.24, 3.89, 9.82], "O12": [8.92, 5.05, 0.53], "O13": [8.42, 9.62, 6.69], "O15": [9.63, 8.82, 3.85], "O16": [7.07, 3.42, 1.38], "O18": [-0.12, 7.25, 10.28], "O19": [7.81, 8.84, 1.91], "O20": [2.59, 4.38, 6.62], "O21": [2.61, 10.0, 9.5], "O22": [5.39, 10.68, 3.38], "O24": [0.88, 10.18, 6.88], "O26": [4.14, 1.98, 5.34], "O27": [4.96, 10.3, 8.54], "O28": [-0.06, 8.85, 5.19], "O29": [8.84, 3.37, 3.45], "O30": [5.81, 9.55, 0.56], "O36": [6.92, 1.35, 4.24], "O40": [1.99, 0.95, 9.88], "O42": [1.81, 0.45, 1.53], "O43": [0.11, 3.32, 5.4], "O44": [5.76, 11.26, 6.14], "O48": [9.02, 7.73, 10.04], "O49": [10.74, 8.34, 1.66], "O52": [9.59, 6.16, 2.86], "O53": [6.78, 7.1, 10.46], "O58": [0.54, 10.02, 0.12], "O60": [0.62, 10.7, 3.46], "O64": [4.6, 1.18, 2.78], "O68": [6.68, 0.47, 1.0], "O69": [10.5, 11.21, 6.32], "O71": [3.46, 8.28, 7.81], "O72": [1.93, 6.14, 8.8], "O73": [3.21, 11.23, 5.04], "O75": [7.32, 9.93, 9.3], "Ta76": [7.4, 8.84, 10.83], "Ta77": [8.39, 4.84, 2.35], "Ta80": [9.32, 9.85, 2.34], "Ta86": [1.5, 10.3, 5.09], "Ta95": [3.15, 6.44, 7.4], "Ta98": [10.68, 9.34, 6.69], "Ta102": [11.02, 7.42, 3.51], "Se105": [3.39, 10.0, 8.03]}}]}